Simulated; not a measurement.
{"formula": "Sr2Pd6SnAs", "space_group": "R-3m", "property": "electric field gradients and quadrupole couplings", "method": {"name": "r²SCAN", "program": "dft", "known_error": "In our tests on 74 crystals, 83 quadrupole couplings of various elements lay typically 10% from the measured ones, and within 25% four times in five, though small ones can be far off."}, "notes": ["The gradients are for atoms at rest. Vzz is the tensor's principal value of largest size. A coupling is the size of eQVzz/h, for the isotope's tabulated quadrupole moment Q (Stone, IAEA, INDC(NDS)-0833, 2021).", "Spin–orbit coupling is left out, which can move the gradients at and beside Sn. In our tests it moved some heavy elements' by next to nothing, and Bi's in Bi₂Se₃ by over half."], "caution": "Some of these results are doubtful; see the notes after them.", "structure": {"cell": {"a": 6.639, "c": 17.549}, "sites": [["Sr", "6c", 0, 0, 0.2776], ["Pd", "18h", 0.139, 0.861, 0.1166], ["Sn", "3a", 0, 0, 0], ["As", "3b", 0, 0, 0.5]], "relaxed_in": "r²SCAN", "starting_structure": "a calculated one from the Alexandria database"}, "values": {"sites": {"Sr": {"Vzz_1e21_V_per_m2": -0.86, "asymmetry": 0.0, "isotope": "87Sr", "quadrupole_coupling_size_MHz": 6.32, "highest_NQR_line_MHz": 1.05}, "Pd": {"Vzz_1e21_V_per_m2": null}, "Sn": {"Vzz_1e21_V_per_m2": -25.6, "asymmetry": 0.0}, "As": {"Vzz_1e21_V_per_m2": 7.43, "asymmetry": 0.0, "Vzz_axis": "along c", "isotope": "75As", "quadrupole_coupling_size_MHz": 55.9, "highest_NQR_line_MHz": 28.0}}}, "ground_state": {"method": "r²SCAN", "program": "dft", "energy_above_hull_meV_per_atom": 87, "magnetic_order": "none"}, "notes_on_the_results": {"notes": ["In 10²¹ V/m², Vzz comes out as −7.14 (asymmetry 0.94) at Pd. That isn't given as a value, since it's what is left of large parts that cancel, on which our codes have disagreed.", "By Löwdin's projections, As's p orbital along the axis of Vzz holds 1.24 electrons, and the two across it 1.24 each on average. These counts move charge from anions to cations, so they compare only between sites with like neighbours, and to about 0.03 electron. In our tests an imbalance of under 0.2 electron followed the gradient poorly.", "At Sr and Sn, a coarser mesh of k-points may change the gradient by up to a quarter, or by 0.04 × 10²¹ V/m² where it is small.", "Where the asymmetry is near 1, Vzz's sign and axis say little."]}, "run_times": {"this_property": ["r²SCAN single point with electric field gradients, 2 runs (10 atoms): 15 s (2,000 k-points) and 19 s (1,024 k-points) on 16 vCPUs.", "r²SCAN single point (10 atoms, 432 k-points): 45 s on 4 vCPUs (Intel Xeon).", "Together these used 12 vCPU-minutes."]}}